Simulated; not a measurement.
{"formula": "Ra2ScWO6", "space_group": "R-3m", "property": "band gap", "method": {"name": "HSE06, without phonons or spin–orbit coupling", "program": "dft", "known_error": "In our one test on a magnet of a 4d or 5d metal HSE06's gap was about 2 eV wider than the measured one, and in 44 magnetic insulators of 3d metals it missed by 0.7 eV on average."}, "notes": ["Whether the gap is direct is judged in the zone of the magnetic cell, which is twice as large as the crystal's primitive cell and folds its bands.", "Spin–orbit coupling, which is left out, may change this gap.", "An atomic sphere holds only a third to three quarters of a 4d or 5d ion's spin.", "The remaining notes are on the crystal's structure and ground state.", "Nearly all the compounds of Ra from which the hull is built are copies of like elements' compounds, so a missing competing phase is likelier than usual.", "The gap in r²SCAN+U may be too narrow, but a U on Mo or W can also open a gap in a crystal that is really a metal.", "The magnetic orders were compared without spin–orbit coupling, which is strong on W, and can change which is lowest.", "r²SCAN+U can choose the wrong magnetic order, or give one to a crystal that really has none.", "A U can give moments to a compound with one d electron that really has none, as it does the metal SrVO₃, and VO₂, whose ions really pair.", "With a U, an order of the d orbitals can distort a crystal far more than it really does."], "caution": "Some of these results are doubtful; see the notes after them.", "structure": {"cell": {"a": 5.902, "c": 14.219}, "sites": [["Ra", "6c", 0, 0, 0.2513], ["Sc", "3a", 0, 0, 0], ["W", "3b", 0, 0, 0.5], ["O", "18h", 0.1618, 0.8382, 0.579]], "relaxed_in": "r²SCAN+U (U = 3 eV on W)", "starting_structure": "a guess, made by putting other elements into another crystal's structure, with its cell estimated from like compounds, by learned potentials and a fit to DFT's volumes"}, "values": {"band_gap_eV": 0.71, "gap_type": "indirect", "least_direct_gap_eV": 1.19, "band_gap_with_spin_orbit_eV": null, "sizes_of_the_largest_moments_within_atomic_spheres_μB": {"W": 0.42}}, "ground_state": {"method": "r²SCAN+U", "program": "dft", "energy_above_hull_meV_per_atom": 0, "band_gap_eV": 0.84, "band_gap_with_spin_orbit_eV": 0.76, "magnetic_order": "antiferromagnetic"}, "notes_on_the_results": {"notes": ["HSE06 can hold up moments and open a false gap in a compound of a 4d or 5d metal that is really a metal, as many ruthenates and molybdates are.", "HSE06 with spin–orbit coupling isn't set up here for magnets. The change that the coupling makes in r²SCAN+U would leave a gap of 0.63 eV, but what it does to this partly filled shell there needn't hold in HSE06.", "The remaining notes are on the crystal's structure and ground state.", "The crystal's relaxation began in space group Fm-3m with 10 atoms in the primitive cell, and didn't keep that symmetry.", "The lowest calculated mixture of competing phases rests on the fitted energy of W, with which that metal's compounds are usually off by 0.1 eV for each of its atoms, and seldom by over 0.3. Alloys and other metal-rich compounds of W are left out in r²SCAN+U, and one of them might lower the mixture."]}, "run_times": {"this_property": ["HSE06 single point with band energies, 2 runs (20 atoms, 24 k-points, bands at 6 k-points, spin-polarised): 86 to 89 s each on 32 vCPUs (Intel Xeon).", "PBEsol+U single point, 2 runs (20 atoms, 15 k-points, spin-polarised): 14 to 19 s each on 4 vCPUs (Intel Xeon).", "PBEsol+U search for the lowest filling of the orbitals (20 atoms, 15 k-points, spin-polarised, light settings): 2.0 min on 4 vCPUs (Intel Xeon).", "Together these used 1.7 vCPU-hours."]}}